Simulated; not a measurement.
{"formula": "As2Te2Se", "space_group": "R-3m", "property": "lattice thermal conductivity", "of": {"temperature_K": 600}, "method": {"name": "the phonons' Boltzmann equation with three-phonon, four-phonon and isotope scattering, and wave-like tunnelling between branches, on forces from r²SCAN+rVV10", "program": "The DFT code, phono3py 4.13 and FourPhonon 1.3, with our own scripts for the force constants", "known_error": "In our tests near 300 K, some in PBEsol, crystals that were too anharmonic for this method or had imaginary modes came out at 0.3 to 4 times the measured value."}, "notes": ["The crystal is taken as perfectly ordered, and any mixing of its elements on one kind of site, as in a solid solution, would usually lower the conductivity, and greatly if their masses differ widely.", "Wavevectors q are in the reciprocal axes of the conventional cell.", "The values leave out spin–orbit coupling.", "The remaining notes are on the crystal's structure and ground state.", "Without spin–orbit coupling, a narrow gap in r²SCAN+rVV10 of a compound of Sb, Te, Hg or Tl can be too wide as well as too narrow.", "With spin–orbit coupling a gap in r²SCAN+rVV10 is usually too narrow, so it needn't be nearer the real one than the gap without."], "caution": "Some of these results are doubtful; see the notes after them.", "structure": {"cell": {"a": 3.954, "c": 29.543}, "sites": [["As", "6c", 0, 0, 0.3898], ["Te", "6c", 0, 0, 0.2221], ["Se", "3a", 0, 0, 0]], "relaxed_in": "r²SCAN+rVV10", "starting_structure": "a calculated one, made by putting other elements into a structure from the Materials Project or the Crystallography Open Database and relaxing it with the learned potential PET-OMat"}, "values": {"conductivity_W_per_m_K": null}, "ground_state": {"method": "r²SCAN+rVV10", "program": "dft", "energy_above_hull_meV_per_atom": 2, "magnetic_order": "none"}, "notes_on_the_results": {"notes": ["The conductivity isn't settled, since at 600 K the calculated widths of its phonons are on average 27.4% of their frequencies, counting none as over 100%, and we trust this perturbation theory only up to 8%. The fitted force constants give no imaginary phonon.", "Much of the heat would pass by tunnelling between modes, which this method overestimates in a crystal of weakly bound layers, chains or molecules. The solution itself came to 0.79 W/(m K), as a mean over directions. That and the figures below may be far off, and count as no values. In our tests, crystals that were too anharmonic mostly came out at 0.4 to 0.9 times their measured conductivities, but CuI at 4 times. The force constants were fitted to the forces in 114 randomly displaced supercells, with Born charges found by perturbation theory with r²SCAN.", "By direction, the solution came to 1.00 W/(m K) in the plane of a and b, and 0.38 along c. The lowest isn't settled, since much of it is tunnelling between modes, which this method overestimates across weakly bound layers or chains.", "The heat capacity is 1.54 MJ/(m³ K). In displacements as large as classical thermal motion's, the cubic forces are 26% of the harmonic ones. The strongest bonds set that figure, which says little of a loosely held atom. Over all the modes, most of which carry little heat, the phonons' widths are on average 27.4% of their frequencies. Four-phonon collisions make 20% of the scattering of those that carry the heat.", "Half of the heat is carried by phonons below 32 cm⁻¹, and nine tenths below 102, in a spectrum that reaches 222. Half is carried by free paths of over 8.6 nm, in modes that hold 0.88% of the heat capacity. Half is carried by phonons that are faster than 1.9 km/s, and half by those that live longer than 3.5 ps. These medians follow whichever modes still carry the heat, so more scattering can raise them.", "By frequency, in steps of 20 cm⁻¹ from zero, the shares of the heat are 23, 38, 15, 8, 6, 3, 2 and 2%, with 3% above 160. By branch, counted from the lowest at each wavevector, the first 6 carry 27, 22, 29, 3, 3 and 3%, and the other 9 together 14%.", "These are the 8 modes with the largest shares of the heat on this mesh of 2,601 wavevectors, each with its number of equivalent wavevectors, its frequency, speed and lifetime, and their joint share: branch 3 at q = (1/17, 0, 0), ×6, 23 cm⁻¹, 3.9 km/s, 5.5 ps, 3.0%; branch 1 at q = (1/17, 0, 0), ×6, 10 cm⁻¹, 1.9 km/s, 23 ps, 2.9%; branch 3 at q = (1/17, 0, 1/3), ×6, 23 cm⁻¹, 3.7 km/s, 5.8 ps, 2.3%; branch 3 at q = (0, 0, 1/3), ×2, 9 cm⁻¹, 2.4 km/s, 53 ps, 2.2%; branch 3 at q = (0, 1/17, 1/3), ×6, 25 cm⁻¹, 3.8 km/s, 5.3 ps, 2.1%; branch 2 at q = (1/17, 0, 0), ×6, 14 cm⁻¹, 2.3 km/s, 11 ps, 2.1%; branch 1 at q = (0, 1/17, 1/3), ×6, 11 cm⁻¹, 1.6 km/s, 27 ps, 1.9%; branch 1 at q = (1/17, 0, 1/3), ×6, 14 cm⁻¹, 2.0 km/s, 15 ps, 1.7%. The modes nearest Γ also stand for the longer waves that the mesh misses, so their shares, and those of the lowest frequencies, depend on the mesh. The four-phonon rates are sampled at random, so the lifetime and share of a mode that is scattered mostly that way can be far off.", "It would be 16% higher without four-phonon scattering, the same with one isotope of each element, and the same by relaxation times, which treat every collision as resisting the flow. Tunnelling between modes gives 48% of it, or 0.38 W/(m K), which is left out of the shares of the heat above. Our own correction for the longest sound waves, which phono3py's mesh samples poorly, gives 5% of the conductivity. In grains of 100 nm, whose walls scatter every phonon, it is 0.74 W/(m K), or 94% as much. Of the heat in those grains, tunnelling aside, half is carried below 38 cm⁻¹ and nine tenths below 110, and the lowest three branches carry 75%. Tunnelling isn't calculated again for the mean values without four-phonon scattering, with one isotope of each element and in grains, but is held at 0.38 W/(m K).", "By the fitted force constants, the lowest optical mode at Γ is 51 cm⁻¹, moving the atoms mostly perpendicular to c, with 54% of its kinetic energy on Te and 46% on As; and the lowest mode of the waves that double the cell, at q = (0, 0, 3/2), is 15 cm⁻¹, moving the atoms mostly perpendicular to c, with 48% of its kinetic energy on Te, 39% on As and 14% on Se. Under 40 cm⁻¹ the fit can be off by tens of cm⁻¹, and can hide a weak instability.", "At 600 K its phonons are strongly damped. Heat then also shifts their frequencies, which is left out, and can change the value by a third or more.", "A separate calculation of its harmonic spectrum, by frozen waves, found no imaginary mode at its own wavevectors."]}, "run_times": {"this_property": ["Drawing of randomly displaced supercells: 1 s on 4 vCPUs (AMD EPYC).", "r²SCAN+rVV10 single point, 72 runs: from 6 s (20 atoms, 20 k-points) to 26 s (30 atoms, 36 k-points) on 16 vCPUs, summing to 14 min.", "r²SCAN+rVV10 single point, 46 runs: from 11 s (20 atoms, 2×2×2 k-mesh) to 33 s (25 atoms, 10 k-points) on 4 vCPUs (AMD EPYC), summing to 16 min.", "r²SCAN DFPT permittivity and Born charges with their ground state (5 atoms, 392 k-points, further k-points of its own for the field's response): 49 s on 16 vCPUs (AMD EPYC).", "phono3py and FourPhonon, phonon Boltzmann transport with three-phonon scattering and randomly sampled four-phonon processes, after a fit of force constants to given forces (5 atoms, 2,601 three-phonon q-points): 4.1 min on 16 vCPUs (AMD EPYC).", "Together these used 6.2 vCPU-hours."]}}